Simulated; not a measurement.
{"formula": "La3AsO3", "space_group": "R-3", "property": "refractive index and optical absorption", "method": {"name": "r²SCAN by independent particles, moved to HSE06's gap, without excitons, local fields, phonons or spin–orbit coupling", "program": "dft", "known_error": "In our tests on 54 crystals with direct gaps over 1.2 eV, it missed the refractive index measured below the gap by 3% on average, while Abbe numbers were about a quarter too high, and absorption near the edge was often only half the measured."}, "notes": ["r²SCAN misplaces the f levels of La, so the transitions from or to them are unreliable.", "The onsets share the error of HSE06's gap. In our tests on 150 semiconductors to which it gave 1 to 4 eV, HSE06 missed the measured gap by 0.3 eV on average, and was up to about 1 eV too narrow in ionic ones."], "caution": "Some of these results are doubtful; see the notes after them.", "structure": {"cell": {"a": 7.06, "c": 21.808}, "sites": [["La", "18f", 0.0031, 0.3577, 0.4031], ["As", "6c", 0, 0, 0.1665], ["O", "18f", 0.0089, 0.3212, 0.6251]], "relaxed_in": "r²SCAN", "starting_structure": "a calculated one from the Alexandria database"}, "values": {"refractive_index_at_long_wavelengths": 2.48, "electronic_permittivity": 6.16, "refractive_index_at_589_nm": 2.55, "refractive_index_at_589_nm_by_polarisation": {"across c": 2.46, "along c": 2.72}, "birefringence_at_long_wavelengths": 0.028, "birefringence_at_589_nm": 0.265, "abbe_number": null, "onset_of_direct_absorption_at_1_per_μm_eV": 1.49, "onset_above_band_gap_eV": 0.27, "onset_of_direct_absorption_at_10_per_μm_eV": 1.86, "direct_absorption_at_589_nm_per_μm": 0.89, "efficiency_of_an_ideal_solar_cell_0.5_μm_thick_by_direct_absorption_percent": 23.5}, "ground_state": {"method": "r²SCAN", "program": "dft", "energy_above_hull_meV_per_atom": 83, "magnetic_order": "none"}, "notes_on_the_results": {"notes": ["Every transition is moved up by 0.46 eV, which makes the least direct gap 1.48 eV, as in HSE06. The band gap in HSE06 is 1.22 eV, and without phonons nothing is absorbed between the two.", "The transition across r²SCAN's least direct gap, at Γ, is weak: its Kane energy 2|p|²/m is 0.86 eV, as a mean over polarisations (1.3 across c and 0.00 along c). That is summed over the 2 transitions within about 0.03 eV of the lowest. The first transition at that point whose mean Kane energy is 1 eV or more lies 2.37 eV higher.", "Some polarisation reaches 1 per μm at 1.48 eV, and at 1.87 eV all of them do, a spread of 0.39 eV. By axis, it is first reached at 1.48 eV across c and 1.87 eV along c.", "Up to 8 eV, the mean ε₂, smoothed by 0.1 eV, has peaks of 2.1 at 1.9 eV, 4.9 at 3.6 eV and 8.4 at 7.2 eV.", "Light of 589 nm lies above the direct gap, so the index there is the real part of a complex one, which we haven't tested and which can change fast with the wavelength. The mean index rises by 0.0782 from 656 to 486 nm, for an Abbe number of 20.0, which doesn't count, since the crystal absorbs at or near those wavelengths.", "Sunlight (AM1.5G) offers 39.2 mA/cm² above the band gap of 1.22 eV, of which a film 500 nm thick on a mirror, with no reflection at its front, absorbs 28.0 by direct transitions. With only the radiative loss of a perfect absorber with that gap, a film's efficiency would be 23.5%.", "The remaining notes are on the crystal's structure and ground state.", "Another structure of this formula, one built by analogy with a form of La₃SbO₃, in space group C2/m, lies 57 meV per atom below the crystal.", "At its size, the gap in r²SCAN is typically 20 to 40% too narrow, by our tests, and can be under half the real one."]}, "run_times": {"this_property": ["HSE06 single point with band energies (14 atoms, 4×4×4 k-mesh, bands at 2 k-points): 41 s on 16 vCPUs (AMD EPYC).", "r²SCAN single point with independent-particle optics (14 atoms, 100 k-points, 197 bands, k·p interpolation between the k-points): 2.0 min on 4 vCPUs (Intel Xeon).", "r²SCAN single point with independent-particle optics (14 atoms, 100 k-points, 1 k-point for the optics, 93 empty bands): 28 s on 4 vCPUs (Intel Xeon).", "Together these used 21 vCPU-minutes."]}}